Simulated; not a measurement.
{"material": "bilayer Nb₃IrSe₈", "family": "van der Waals bilayers", "design": {"layer": "Nb3IrSe8"}, "joint": "bilayer Nb₃IrSe₈", "method": "Two layers in vacuum, at 0 K, with their atoms and lattice relaxed in r²SCAN+rVV10 (PAW, 500 eV, and 700 eV for the lattice). They are also pressed up to 1.2 Å closer and relaxed again, and the lower minimum is kept. Stiffnesses are those between the layers' centres of mass, with each plane of atoms free to move as a whole, and that for shear is the mean of two directions. The parted layers keep the joint's lattice. Where a crystal has two unlike gaps that alternate, only one is calculated. Band gaps are found on a k-mesh, where any spin–orbit shift is r²SCAN's, and any shift to HSE06 is interpolated from a mesh that may be coarser. Energies and forces have no spin–orbit coupling or dipole correction. No other stacking, magnetic order or charge-density wave is sought.", "check_against_measurements": {"summary": "Against the shear modes of few-layer graphene, hBN and 18 stacks of chalcogenides, measured by Raman scattering or pump and probe, the mean shear stiffness was 38% off in a change between two of them, and it met the check's bar only without Bi₂Te₃ (Zhao et al., 2014), which had been set aside beforehand. It was too low in every case, and by 26 to 62% in the tellurides, among them MnBi₂Te₄ (Bartram et al., 2022), the only magnet or ternary, and one crystal's softer direction was threefold off (Froehlicher et al., 2017). Against breathing modes the normal stiffness was too low in 17 of 20 crystals, and most of its error is from Bi₂Te₃ and MnBi₂Te₄, whose measurements others contradict. The gap was 0.15 Å wider on average than 26 bulk crystals' (Crystallography Open Database), or 0.08 Å without the four whose outermost atoms are pnictogens. The work of separation missed its bar, and at 0.19 J/m² off in a change did no better than predicting none.", "properties": {"shear stiffness": {"bar": "met", "least_change_taken_as_resolved": "40%"}, "normal stiffness": {"bar": "missed, with an error in a change of 76% on all 20 crystals, against a bar of 28%, and 104% for predicting no change", "least_change_taken_as_resolved": "80%"}, "gap between the layers": {"bar": "missed, with an error in a change of 0.33 Å, against a bar of 0.15, and 0.64 for predicting no change", "least_change_taken_as_resolved": "0.35 Å"}}, "failed": {"work of separation": "an error in a change of 0.19 J/m², against a bar of 0.10 and 0.19 for predicting no change"}}, "start": "The layers began as they lie in a library's structure of the crystal, which a learned potential had relaxed. The library doesn't list that structure as measured. Their gap began at 2.98 Å. Once relaxed, they were pressed 1.2 Å closer and relaxed again, which led to the same energy, within 0.002 J/m².", "spins": "The calculation has no spin polarisation.", "k_mesh": [9, 9], "values": {"normal_stiffness_GPa_per_nm": 59.1, "breathing_mode_per_cm": 27.5, "breathing_mode_share_of_rigid_motion": 0.99, "shear_stiffness_GPa_per_nm": 20.9, "shear_modes_per_cm": [15.5, 17.1], "gap_between_outermost_nuclei_angstrom": 2.732, "nearest_atoms": "Se–Se", "nearest_distance_angstrom": 3.47, "work_of_separation_J_per_m2": 0.345, "rigid_pull_angstrom_and_J_per_m2": [[-0.361, 0.0567], [-0.181, 0.012], [-0.001, 0.0], [0.179, 0.0084], [0.359, 0.0288], [0.539, 0.0553], [0.719, 0.084], [0.899, 0.1125], [1.079, 0.1393]], "one_layer_as_it_lies_in_the_joint": {"method": "r²SCAN+rVV10 without spin–orbit coupling", "band_gap_eV": 0}, "bilayer": {"method": "r²SCAN+rVV10 without spin–orbit coupling", "band_gap_eV": 0}}, "structure_before_relaxing": {"lattice_angstrom": [[6.9784, 0.0, 0.0], [-3.4892, 6.0696, 0.0], [0.0, 0.0, 25.92]], "symbols": ["Nb", "Nb", "Ir", "Se", "Se", "Nb", "Se", "Se", "Se", "Se", "Se", "Se", "Nb", "Se", "Nb", "Se", "Se", "Nb", "Se", "Ir", "Se", "Se", "Se", "Se"], "positions_angstrom": [[4.409, 1.119, 9.661], [-0.655, 4.287, 9.689], [2.441, 4.559, 9.669], [-0.827, 2.187, 11.31], [0.825, 5.369, 11.471], [0.743, 1.043, 9.646], [2.636, 0.142, 8.006], [4.219, 3.384, 8.288], [2.574, 2.427, 11.04], [6.053, 0.288, 7.872], [-2.668, 5.187, 11.272], [0.966, 3.248, 8.06], [2.57, 4.022, 16.237], [4.343, 3.046, 14.583], [-0.743, 3.947, 16.223], [6.248, 0.218, 14.865], [-2.574, 5.331, 17.617], [4.144, 1.121, 16.265], [0.827, 5.09, 17.887], [1.049, 1.393, 16.246], [0.926, 3.191, 14.449], [2.664, 2.203, 18.048], [2.524, 0.082, 14.637], [-0.821, 2.021, 17.849]], "layer": [0, 0, 0, 0, 0, 0, 0, 0, 0, 0, 0, 0, 1, 1, 1, 1, 1, 1, 1, 1, 1, 1, 1, 1]}, "structure": {"lattice_angstrom": [[6.9176, -0.0006, 0.0], [-3.4593, 6.011, 0.0], [0.0, 0.0, 25.92]], "symbols": ["Nb", "Nb", "Ir", "Se", "Se", "Nb", "Se", "Se", "Se", "Se", "Se", "Se", "Nb", "Se", "Nb", "Se", "Se", "Nb", "Se", "Ir", "Se", "Se", "Se", "Se"], "positions_angstrom": [[4.368, 1.092, 9.785], [-0.658, 4.229, 9.826], [2.407, 4.506, 9.792], [-0.833, 2.149, 11.442], [0.809, 5.307, 11.601], [0.725, 1.019, 9.772], [2.605, 0.127, 8.133], [4.177, 3.334, 8.409], [2.545, 2.383, 11.167], [5.995, 0.271, 7.986], [-2.654, 5.124, 11.403], [0.945, 3.199, 8.188], [2.552, 3.996, 16.127], [4.312, 3.034, 14.468], [-0.73, 3.925, 16.1], [6.2, 0.227, 14.747], [-2.539, 5.29, 17.514], [4.117, 1.124, 16.149], [0.83, 5.056, 17.78], [1.05, 1.401, 16.134], [0.929, 3.178, 14.333], [2.65, 2.186, 17.935], [2.508, 0.097, 14.517], [-0.81, 2.019, 17.737]], "layer": [0, 0, 0, 0, 0, 0, 0, 0, 0, 0, 0, 0, 1, 1, 1, 1, 1, 1, 1, 1, 1, 1, 1, 1]}, "run_times": ["r²SCAN+rVV10 relaxation of the lattice in the DFT code, 2 runs (24 atoms): 689 to 1,555 s each on 16 vCPUs (AMD EPYC).", "r²SCAN+rVV10 relaxation, 3 runs (12 to 24 atoms): 118 to 305 s each on 16 vCPUs (AMD EPYC).", "r²SCAN+rVV10 single points, 9 runs (24 atoms): 311 to 1,157 s each on 16 vCPUs (AMD EPYC, Intel Xeon).", "r²SCAN+rVV10 band edges, 2 runs (12 to 24 atoms): 40 to 84 s each on 16 vCPUs (AMD EPYC)."]}